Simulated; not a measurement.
{"formula": "YTaO4", "space_group": "C2/c", "property": "point defect", "of": {"defect": "O vacancy", "site": ["O", "8f", 0.2426, 0.4686, 0.2118]}, "method": {"name": "DD-RSH-CAM supercell at one k-point, with the atoms held where r²SCAN left them after a search in PBEsol, and corrected for its size", "program": "VASP 6.6.1, with our DFT code for the band gap and the permittivities, and pydefect 0.10.1 for the correction", "known_error": "Seven anion vacancies' levels were 0.2 eV from measured ones on average."}, "notes": ["Charges from +2 to −2 were calculated, in a supercell of 60 atoms whose images lie 9.8 Å apart. There, at one mean-value k-point, away from Γ, VASP relaxed eleven defect structures with PBEsol, and then, with r²SCAN, the best at each charge that the defect held. A relaxation stops, often at its first step in the second functional, once it is predicted to gain under 4 meV more in the first or 8 meV in the second, and that gain is counted. One that runs out of steps may have up to 50 meV left. The size correction (after Kumagai and Oba) uses a static permittivity of 13 to 29 by axis. Of two sites it is on the one that is lowest at a charge of +2, by 0.07 eV in PBEsol. Its other charges were started only there, and on another site its levels may differ.", "The remaining notes are on the crystal's structure and ground state.", "In a wide-gap oxide of Ti, V, Nb, Ta, Mo or W, the gap in r²SCAN is typically 0 to 15% below the measured edge of absorption, by our tests."], "caution": "Some of these results are doubtful; see the notes after them.", "structure": {"cell": {"a": 6.99, "b": 10.966, "c": 5.06, "beta": 130.65}, "sites": [["Y", "4e", 0, 0.1314, 0.25], ["Ta", "4e", 0, 0.6018, 0.25], ["O", "8f", 0.1575, 0.2903, 0.6607], ["O", "8f", 0.2426, 0.4686, 0.2118]], "relaxed_in": "r²SCAN", "starting_structure": "a calculated one from the Materials Project"}, "values": {"host_band_gap_eV": 6.98, "stable_charges": [2, 1, 0, -1, -2], "transition_levels": [{"charges": "+2/+1", "above_valence_band_eV": 4.23, "below_conduction_band_eV": 2.75}, {"charges": "+1/0", "above_valence_band_eV": 4.66, "below_conduction_band_eV": 2.32}, {"charges": "0/-1", "above_valence_band_eV": 5.99, "below_conduction_band_eV": 1.0}, {"charges": "-1/-2", "above_valence_band_eV": 6.63, "below_conduction_band_eV": 0.35}]}, "ground_state": {"method": "r²SCAN", "program": "our DFT code", "energy_above_hull_meV_per_atom": 0, "magnetic_order": "none"}, "notes_on_the_results": {"notes": ["VASP then ran DD-RSH-CAM on five of the defect's structures and on the perfect cell, with the atoms held. Those are the states that were stable in r²SCAN or might become so, and the hybrid hasn't tested any other charge. The valence-band top is the perfect cell's highest level, moved by r²SCAN's step from its k-point to the true top, and the gap of 7.0 eV is DD-RSH-CAM's by our DFT code. These values leave out spin–orbit coupling, which hardly changes the ground state's gap. DD-RSH-CAM's share of exact exchange falls from 100% at short range to 23% at long range, which is the inverse of the crystal's electronic permittivity, and is half way between at 0.3 Å. Where a band edge is made of d levels whose shell isn't full, DD-RSH-CAM's gap can be far too wide: by 1 to 3 eV in the monoxides from MnO to NiO (Liu et al., 2020, J. Phys.: Condens. Matter 32, 015502). In our tests it is 0.7 eV too wide in TiO₂, whose shell is empty, and in LiCoO₂, whose cobalt has no moment, it is 6.5 eV where HSE06 gives 4.2.", "As the Fermi level rises through the gap, the defect's charge goes from +2 to +1, then 0, then −1, then −2. (+2/+1) lies 4.23 eV above the valence-band top and 2.75 eV below the conduction-band bottom. (+1/0) lies 4.66 eV above the valence-band top and 2.32 eV below the conduction-band bottom. (0/−1) lies 5.99 eV above the valence-band top and 1.00 eV below the conduction-band bottom. (−1/−2) lies 6.63 eV above the valence-band top and 0.35 eV below the conduction-band bottom.", "Counting from the valence-band top, the study from r²SCAN's energies, in HSE06's gap of 5.7 eV, has (+2/+1) at 3.44 eV; (+1/0) at 3.85 eV; (0/−1) at 5.12 eV; (−1/−2) at 5.60 eV. That puts (+2/+1) 2.27 eV, (+1/0) 1.87 eV, (0/−1) 0.59 eV and (−1/−2) 0.11 eV below HSE06's conduction-band bottom.", "At a charge of +2, its 2 nearest Ta (at first 1.94 to 2.34 Å away) move by 0.1 to 0.6 Å outwards, and its nearest Y (at first 2.34 Å away) moves about 0.15 Å outwards. At a charge of +1, with one unpaired electron and 63% of the atoms' spin on one Ta, its 2 nearest Ta (at first 1.94 to 2.34 Å away) move about 0.1 Å outwards, and its nearest Y (at first 2.34 Å away) moves about 0.1 Å outwards. At a charge of 0, its 2 nearest Ta (at first 1.94 to 2.34 Å away) move by under 0.05 Å on average, and its nearest Y (at first 2.34 Å away) moves by under 0.05 Å on average. At a charge of −1, with one unpaired electron and 73% of the atoms' spin on one Ta, its 2 nearest Ta (at first 1.94 to 2.34 Å away) move about 0.1 Å inwards, and its nearest Y (at first 2.34 Å away) moves about 0.05 Å inwards. At a charge of −2, its 2 nearest Ta (at first 1.94 to 2.34 Å away) move about 0.15 Å inwards, and its nearest Y (at first 2.34 Å away) moves about 0.1 Å inwards.", "At a charge of −2, DD-RSH-CAM leaves a force of 0.9 eV/Å, net of any in the perfect cell, on an atom, so that state might gain up to some tenths of an eV by relaxing.", "In the study in r²SCAN, the last electron at a charge of −1 and −2 is bound hardly more deeply, if at all, than one that traps itself in the perfect crystal, which gains 0.62 eV with its self-interaction avoided. So it may belong or pass to the host, and those charges may not be stable.", "Another form of this crystal is 4 meV per atom lower, so this one may be unstable to a distortion that this supercell can't hold."]}, "run_times": {"this_property": ["Our DFT code, r²SCAN DFPT permittivity and Born charges with their ground state (12 atoms, 75 k-points, further k-points of its own for the field's response): 6 s on 16 vCPUs (AMD EPYC).", "Our DFT code, RPA@r²SCAN dielectric matrix at one q-point with its ground state (12 atoms, 4 k-points, 1,321 empty bands, 150 eV screening cutoff): 15 s on 16 vCPUs (AMD EPYC).", "Our DFT code, DD-RSH-CAM single point (12 atoms, 45 k-points): 22 s on 16 vCPUs (AMD EPYC).", "Our DFT code, DD-RSH-CAM's screened stand-in single point with band energies (12 atoms, 45 k-points, bands at 4 k-points): 56 s on 16 vCPUs (Intel Xeon).", "Our DFT code, r²SCAN single point (12 atoms, 75 k-points): 8 s on 4 vCPUs (AMD EPYC).", "Our DFT code, HSE06 single point with band energies (12 atoms, 45 k-points, bands at 4 k-points): 39 s on 16 vCPUs (AMD EPYC).", "Our DFT code, r²SCAN single point with band energies (12 atoms, 147 k-points, bands at 4 k-points): 11 s on 4 vCPUs (AMD EPYC).", "Our DFT code, r²SCAN DFPT Γ-point phonons, permittivity and Born charges with their ground state (12 atoms, 75 k-points, further k-points of its own for the field's response): 18 s on 16 vCPUs (AMD EPYC).", "pydefect, finite-size charge corrections, 17 runs: 2 to 4 s each on 4 vCPUs, summing to 42 s.", "Its runs, timed or not, include those on the perfect crystal, and the semilocal search for the defect's structures."]}}